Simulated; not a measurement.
{"formula": "CdIBr", "space_group": "P3m1", "property": "electric field gradients and quadrupole couplings", "method": {"name": "r²SCAN+rVV10", "program": "dft", "known_error": "In our tests on 74 crystals, 83 quadrupole couplings of various elements lay typically 10% from the measured ones, and within 25% four times in five, though small ones can be far off."}, "notes": ["The gradients are for atoms at rest. Vzz is the tensor's principal value of largest size. A coupling is the size of eQVzz/h, for the isotope's tabulated quadrupole moment Q (Stone, IAEA, INDC(NDS)-0833, 2021).", "Spin–orbit coupling is left out, which can move the gradients at and beside I. In our tests it moved some heavy elements' by next to nothing, and Bi's in Bi₂Se₃ by over half.", "The remaining notes are on the crystal's structure and ground state.", "The gap of a halide in r²SCAN+rVV10 is typically 25 to 35% too narrow, by our tests.", "With spin–orbit coupling a gap in r²SCAN+rVV10 is usually too narrow, so it needn't be nearer the real one than the gap without."], "structure": {"cell": {"a": 4.128, "c": 6.564}, "sites": [["Cd", "1a", 0, 0, 0], ["I", "1b", "1/3", "2/3", 0.2672], ["Br", "1c", "2/3", "1/3", 0.7687]], "relaxed_in": "r²SCAN+rVV10", "starting_structure": "a calculated one from the Alexandria database"}, "values": {"sites": {"Cd": {"Vzz_1e21_V_per_m2": 0.66, "asymmetry": 0.0}, "I": {"Vzz_1e21_V_per_m2": 1.29, "asymmetry": 0.0, "isotope": "127I", "quadrupole_coupling_size_MHz": 21.4, "highest_NQR_line_MHz": 6.42}, "Br": {"Vzz_1e21_V_per_m2": -8.57, "asymmetry": 0.0, "Vzz_axis": "along c", "isotope": "79Br", "quadrupole_coupling_size_MHz": 64.0, "highest_NQR_line_MHz": 32.0}}}, "ground_state": {"method": "r²SCAN+rVV10", "program": "dft", "energy_above_hull_meV_per_atom": 16, "magnetic_order": "none"}, "notes_on_the_results": {"notes": ["By Löwdin's projections, Br's p orbital along the axis of Vzz holds 1.90 electrons, and the two across it 1.86 each on average. These counts move charge from anions to cations, so they compare only between sites with like neighbours, and to about 0.03 electron. In our tests an imbalance of under 0.2 electron followed the gradient poorly.", "The remaining notes are on the crystal's structure and ground state.", "Another structure of this formula, one from Alexandria in space group P2_1/m, lies 8 meV per atom below the crystal."]}, "run_times": {"this_property": ["r²SCAN+rVV10 single point with electric field gradients (3 atoms, 450 k-points): 14 s on 4 vCPUs (Intel Xeon).", "r²SCAN+rVV10 single point (3 atoms, 450 k-points): 15 s on 4 vCPUs (Intel Xeon).", "Together these used 1.9 vCPU-minutes."]}}